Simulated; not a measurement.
{"formula": "Ba2VSi2O8", "space_group": "P4bm", "property": "magnetic ground state among collinear orders", "method": {"name": "r²SCAN+U (U = 1 eV on V)", "program": "dft", "known_error": "On oxides and halides with a U in our tests, it told rightly whether a magnet has a net moment or is an antiferromagnet in 158 of 184, missed measured ordered moments by 0.3 μB on average, and gave an order to 10 of 11 that really have none."}, "notes": ["The moments are spins alone, and a site's is that within a sphere whose radius is about 0.4 of its atom's shortest bond.", "A label such as O1 counts that element's sites, in the structure's order.", "A U can give moments to a compound with one d electron that really has none, as it does the metal SrVO₃, and VO₂, whose ions really pair."], "caution": "Some of these results are doubtful; see the notes after them.", "values": {"magnetic_order": "antiferromagnetic", "kind_of_order_is_decided_in_this_method": false, "net_moment_μB_per_formula_unit": 0.0, "site_moments_μB": {"V": [0.72, -0.72], "O1": [0.1, -0.1]}, "list_of_orders": [{"order": "spins opposed in all of the V–V pairs at 5.23 Å and all at 6.01 Å", "energy_meV_per_magnetic_atom": -0.2}, {"order": "the ground state's order (spins opposed in none of the V–V pairs at 5.23 Å and all at 6.01 Å)", "energy_meV_per_magnetic_atom": -0.2}, {"order": "spins opposed in none of the V–V pairs at 5.23 Å and half at 6.01 Å", "energy_meV_per_magnetic_atom": -0.1}, {"order": "parallel spins", "energy_meV_per_magnetic_atom": 0}]}, "structure": {"cell": {"a": 8.506, "c": 5.229}, "sites": [["Ba", "4c", 0.1717, 0.6717, 0], ["V", "2a", 0, 0, 0.4609], ["Si", "4c", 0.3704, 0.8704, 0.4777], ["O", "2a", 0, 0, 0.7721], ["O", "2b", 0.5, 0, 0.3657], ["O", "4c", 0.3714, 0.8714, 0.7825], ["O", "8d", 0.0775, 0.2055, 0.3454]], "relaxed_in": "r²SCAN+U (U = 1 eV on V)", "starting_structure": "a measured one from the Crystallography Open Database"}, "ground_state": {"method": "r²SCAN+U", "program": "dft", "energy_above_hull_meV_per_atom": 0}, "notes_on_the_results": {"notes": ["By their coarse meshes of k-points, the list's energies can be several meV off.", "The lowest orders that were compared lie within 1 meV per magnetic atom of each other, so in this method the crystal would order only below about 10 K, if at all, unless other pairs of spins couple more strongly.", "The magnetic order is undecided, since the lowest states are too close to rank with confidence. One of them has a net moment of 1.0 μB per formula unit, and the values are for another. Spins are parallel out to 5.23 Å, and opposed in all of the V–V pairs at 6.01 Å and in all at 7.97 Å. The spins form alternating (100) layers, 4.3 Å apart.", "This is the lowest state found from seven collinear starts. The list's distances and energies, per V, are from rougher runs with fewer k-points, on the structure relaxed from parallel spins. With the full k-points, and relaxed only where that promised a gain, this state lies 0.2 meV per V below parallel spins. The gap depends on the order: in r²SCAN+U and on the same k-points, another state, with a net moment of 1.0 μB per formula unit, has a gap that is 0.10 eV narrower. The list leaves out further states, from 0.0 up.", "The electrons with a U may settle in several states, and this is the lowest that a search found in this cell."]}}